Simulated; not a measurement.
{"series": "Grain boundaries in Nb (bcc): symmetric tilt about [-111]", "what_changes": "the tilt angle, which is 0° on (110)", "about": "These values are gathered from the members' own records, and the series may have further members that aren't given here. A pair of members is compared in the methods that have both. The methods disagree on it if two put it in opposite orders, each by more than any stated margin, and it's otherwise too close to tell if one is within that margin. Signs are counted likewise. A percentage is null where the mean size is within the margin. Agreement between methods doesn't show that they're right.", "quantities": [{"quantity": "the boundary's energy, in J/m²", "methods_and_checks": ["DFT at 0 K in the DFT code, on the lowest form that a search with potentials found, but for any that was set aside. r²SCAN relaxed it, and PBEsol and RPBE are single points, scaled to their own bulk volumes. The parted faces keep the boundary's repeat, with no larger reconstruction, and may keep part of the boundary. This sort missed its lab check, of clean boundaries in metals. The median of three of our higher-energy boundaries stood for a polycrystal. The energies were measured hot, and ours are at 0 K. Works of separation are unchecked."], "members": [{"member": "15.2°, Σ43 (761)[-111] symmetric tilt boundary", "r²SCAN": 0.729, "PBEsol": 0.808, "RPBE": 0.722}, {"member": "17.9°, Σ31 (651)[-111] symmetric tilt boundary", "note": "The grains are distorted even in their middles (an atom's neighbours lie up to 0.15 Å from their places), so the two boundaries interact. ", "r²SCAN": 0.813, "PBEsol": 0.895, "RPBE": 0.804}, {"member": "21.8°, Σ21 (541)[-111] symmetric tilt boundary", "note": "The grains are distorted even in their middles (an atom's neighbours lie up to 0.13 Å from their places), so the two boundaries interact. ", "r²SCAN": 0.91, "PBEsol": 0.995, "RPBE": 0.894}, {"member": "27.8°, Σ13 (431)[-111] symmetric tilt boundary", "note": "With all its atoms free, the cleaved cell's thin grains or its second boundary changed, and r²SCAN's work of separation was 3.75 J/m². So the half of it around that boundary was held, which can leave the work a few per cent high. The grains are distorted even in their middles (an atom's neighbours lie up to 0.13 Å from their places), so the two boundaries interact. ", "r²SCAN": 1.034, "PBEsol": 1.123, "RPBE": 1.014}, {"member": "32.2°, Σ39 (752)[-111] symmetric tilt boundary", "r²SCAN": 1.095, "PBEsol": 1.169, "RPBE": 1.062}, {"member": "38.2°, Σ7 (321)[-111] symmetric tilt boundary", "note": "With all its atoms free, the cleaved cell's thin grains or its second boundary changed, and r²SCAN's work of separation was 3.87 J/m². So the half of it around that boundary was held, which can leave the work a few per cent high.", "r²SCAN": 1.003, "PBEsol": 1.081, "RPBE": 0.975}, {"member": "46.8°, Σ19 (532)[-111] symmetric tilt boundary", "note": "The grains are distorted even in their middles (an atom's neighbours lie up to 0.18 Å from their places), so the two boundaries interact. ", "r²SCAN": 0.8, "PBEsol": 0.879, "RPBE": 0.789}, {"member": "50.6°, Σ37 (743)[-111] symmetric tilt boundary", "note": "The grains are distorted even in their middles (an atom's neighbours lie up to 0.19 Å from their places), so the two boundaries interact. ", "r²SCAN": 0.687, "PBEsol": 0.752, "RPBE": 0.68}, {"member": "60.0°, Σ3 (112)[1-10] symmetric tilt boundary", "r²SCAN": 0.239, "PBEsol": 0.27, "RPBE": 0.237}], "agreement": {"margin": 0.02, "all methods": {"on_each_member's_sign": {"agree": 9, "disagree": 0}, "on_each_pair's_order": {"agree": 35, "disagree": 0, "too_close_to_tell": 1}}, "PBEsol against r²SCAN": {"on_each_member's_sign": {"agree": 9, "disagree": 0}, "on_each_pair's_order": {"agree": 35, "disagree": 0, "too_close_to_tell": 1}, "mean_difference": 0.0736, "mean_absolute_difference_as_percent_of_the_mean_size": 9.1, "mean_absolute_difference_in_changes_between_members_as_percent_of_their_mean_size": 6.0}, "RPBE against r²SCAN": {"on_each_member's_sign": {"agree": 9, "disagree": 0}, "on_each_pair's_order": {"agree": 35, "disagree": 0, "too_close_to_tell": 1}, "mean_difference": -0.0148, "mean_absolute_difference_as_percent_of_the_mean_size": 1.8, "mean_absolute_difference_in_changes_between_members_as_percent_of_their_mean_size": 4.3}}}, {"quantity": "the work of separation, in J/m²", "methods_and_checks": ["DFT at 0 K in the DFT code, on the lowest form that a search with potentials found, but for any that was set aside. r²SCAN relaxed it, and PBEsol and RPBE are single points, scaled to their own bulk volumes. The parted faces keep the boundary's repeat, with no larger reconstruction, and may keep part of the boundary. This sort missed its lab check, of clean boundaries in metals. The median of three of our higher-energy boundaries stood for a polycrystal. The energies were measured hot, and ours are at 0 K. Works of separation are unchecked."], "members": [{"member": "15.2°, Σ43 (761)[-111] symmetric tilt boundary", "r²SCAN": 3.92, "PBEsol": 4.07, "RPBE": 3.36}, {"member": "17.9°, Σ31 (651)[-111] symmetric tilt boundary", "note": "The grains are distorted even in their middles (an atom's neighbours lie up to 0.15 Å from their places), so the two boundaries interact. ", "r²SCAN": 3.87, "PBEsol": 4.02, "RPBE": 3.31}, {"member": "21.8°, Σ21 (541)[-111] symmetric tilt boundary", "note": "The grains are distorted even in their middles (an atom's neighbours lie up to 0.13 Å from their places), so the two boundaries interact. ", "r²SCAN": 3.83, "PBEsol": 3.97, "RPBE": 3.27}, {"member": "27.8°, Σ13 (431)[-111] symmetric tilt boundary", "note": "With all its atoms free, the cleaved cell's thin grains or its second boundary changed, and r²SCAN's work of separation was 3.75 J/m². So the half of it around that boundary was held, which can leave the work a few per cent high. The grains are distorted even in their middles (an atom's neighbours lie up to 0.13 Å from their places), so the two boundaries interact. ", "r²SCAN": 3.75, "PBEsol": 3.9, "RPBE": 3.19}, {"member": "32.2°, Σ39 (752)[-111] symmetric tilt boundary", "r²SCAN": 3.72, "PBEsol": 3.89, "RPBE": 3.18}, {"member": "38.2°, Σ7 (321)[-111] symmetric tilt boundary", "note": "With all its atoms free, the cleaved cell's thin grains or its second boundary changed, and r²SCAN's work of separation was 3.87 J/m². So the half of it around that boundary was held, which can leave the work a few per cent high.", "r²SCAN": 3.88, "PBEsol": 4.03, "RPBE": 3.32}, {"member": "46.8°, Σ19 (532)[-111] symmetric tilt boundary", "note": "The grains are distorted even in their middles (an atom's neighbours lie up to 0.18 Å from their places), so the two boundaries interact. ", "r²SCAN": 4.09, "PBEsol": 4.27, "RPBE": 3.52}, {"member": "50.6°, Σ37 (743)[-111] symmetric tilt boundary", "note": "The grains are distorted even in their middles (an atom's neighbours lie up to 0.19 Å from their places), so the two boundaries interact. ", "r²SCAN": 4.23, "PBEsol": 4.41, "RPBE": 3.65}, {"member": "60.0°, Σ3 (112)[1-10] symmetric tilt boundary", "r²SCAN": 4.81, "PBEsol": 5.03, "RPBE": 4.19}], "agreement": {"margin": 0.04, "all methods": {"on_each_member's_sign": {"agree": 9, "disagree": 0}, "on_each_pair's_order": {"agree": 32, "disagree": 0, "too_close_to_tell": 4}}, "PBEsol against r²SCAN": {"on_each_member's_sign": {"agree": 9, "disagree": 0}, "on_each_pair's_order": {"agree": 32, "disagree": 0, "too_close_to_tell": 4}, "mean_difference": 0.166, "mean_absolute_difference_as_percent_of_the_mean_size": 4.1, "mean_absolute_difference_in_changes_between_members_as_percent_of_their_mean_size": 7.7}, "RPBE against r²SCAN": {"on_each_member's_sign": {"agree": 9, "disagree": 0}, "on_each_pair's_order": {"agree": 32, "disagree": 0, "too_close_to_tell": 4}, "mean_difference": -0.568, "mean_absolute_difference_as_percent_of_the_mean_size": 14.2, "mean_absolute_difference_in_changes_between_members_as_percent_of_their_mean_size": 6.3}}}, {"quantity": "the excess volume, in Å³/Å²", "methods_and_checks": ["DFT at 0 K in the DFT code, on the lowest form that a search with potentials found, but for any that was set aside. r²SCAN relaxed it, and PBEsol and RPBE are single points, scaled to their own bulk volumes. The parted faces keep the boundary's repeat, with no larger reconstruction, and may keep part of the boundary. This sort missed its lab check, of clean boundaries in metals. The median of three of our higher-energy boundaries stood for a polycrystal. The energies were measured hot, and ours are at 0 K. Works of separation are unchecked."], "members": [{"member": "15.2°, Σ43 (761)[-111] symmetric tilt boundary", "r²SCAN": 0.07}, {"member": "17.9°, Σ31 (651)[-111] symmetric tilt boundary", "note": "The grains are distorted even in their middles (an atom's neighbours lie up to 0.15 Å from their places), so the two boundaries interact. ", "r²SCAN": 0.08}, {"member": "21.8°, Σ21 (541)[-111] symmetric tilt boundary", "note": "The grains are distorted even in their middles (an atom's neighbours lie up to 0.13 Å from their places), so the two boundaries interact. ", "r²SCAN": 0.09}, {"member": "27.8°, Σ13 (431)[-111] symmetric tilt boundary", "note": "With all its atoms free, the cleaved cell's thin grains or its second boundary changed, and r²SCAN's work of separation was 3.75 J/m². So the half of it around that boundary was held, which can leave the work a few per cent high. The grains are distorted even in their middles (an atom's neighbours lie up to 0.13 Å from their places), so the two boundaries interact. ", "r²SCAN": 0.09}, {"member": "32.2°, Σ39 (752)[-111] symmetric tilt boundary", "r²SCAN": 0.11}, {"member": "38.2°, Σ7 (321)[-111] symmetric tilt boundary", "note": "With all its atoms free, the cleaved cell's thin grains or its second boundary changed, and r²SCAN's work of separation was 3.87 J/m². So the half of it around that boundary was held, which can leave the work a few per cent high.", "r²SCAN": 0.1}, {"member": "46.8°, Σ19 (532)[-111] symmetric tilt boundary", "note": "The grains are distorted even in their middles (an atom's neighbours lie up to 0.18 Å from their places), so the two boundaries interact. ", "r²SCAN": 0.07}, {"member": "50.6°, Σ37 (743)[-111] symmetric tilt boundary", "note": "The grains are distorted even in their middles (an atom's neighbours lie up to 0.19 Å from their places), so the two boundaries interact. ", "r²SCAN": 0.08}, {"member": "60.0°, Σ3 (112)[1-10] symmetric tilt boundary", "r²SCAN": 0.03}]}]}